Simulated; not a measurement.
{"formula": "KCuGa2Cl8", "space_group": "P-3", "property": "effective masses", "method": {"name": "r²SCAN+rVV10 without spin–orbit coupling or phonons, as the bare bands' conductivity masses, averaged over each edge's carriers at 300 K", "program": "The DFT code and BoltzTraP2 26.3.1"}, "notes": ["A carrier's mass is the harmonic mean over directions.", "The distance to the next band is the least at one k-point, among the states within 0.1 eV of the edge.", "The remaining notes are on the crystal's structure and ground state.", "r²SCAN binds monovalent Cu in halides too weakly against divalent Cu and the metal, by 0.3 to 0.5 eV for each Cu atom in our tests against measurement. So it makes the real CuCl, CuBr and CuI unstable, and halides with less Cu too stable.", "r²SCAN+rVV10 puts Cu's and Ag's filled d levels too high, so such a compound's gap is typically 1 to 2 eV too narrow, and can close."], "caution": "Some of these results are doubtful; see the notes after them.", "structure": {"cell": {"a": 6.203, "c": 8.775}, "sites": [["K", "1a", 0, 0, 0], ["Cu", "1b", 0, 0, 0.5], ["Ga", "2d", "1/3", "2/3", 0.2556], ["Cl", "2d", "1/3", "2/3", 0.0066], ["Cl", "6g", 0.0015, 0.3238, 0.3296]], "relaxed_in": "r²SCAN+rVV10", "starting_structure": "a calculated one from the Alexandria database"}, "values": {"electron_mass_mₑ": 0.5, "electron_masses_by_direction_mₑ": {"in the ab plane": 0.49, "along c": 0.51}, "electron_density_of_states_mass_mₑ": 0.48, "effective_density_of_conduction_states_at_300_K_per_cm3": 8.4e+18, "conduction_bottom_at": "Γ", "distance_to_the_next_conduction_band_eV": 0.82, "hole_mass_mₑ": 29, "hole_masses_by_direction_mₑ": {"in the ab plane": 34, "along c": 22}, "hole_density_of_states_mass_mₑ": 29, "effective_density_of_valence_states_at_300_K_per_cm3": 3.9e+21, "valence_top_at": "M", "distance_to_the_next_valence_band_eV": 0.0}, "ground_state": {"method": "r²SCAN+rVV10", "program": "dft", "energy_above_hull_meV_per_atom": 28, "magnetic_order": "none"}, "notes_on_the_results": {"notes": ["The valence band comes within 0.02 eV of its top at Γ too.", "The gap of these bands, 2.09 eV, is well under HSE06's with spin–orbit coupling, 3.60, so their edges may be other states than the real ones, or have other shapes.", "A check of the slopes at some points suggests that the interpolation makes the holes about 11% too heavy."], "on_the_method": {"known_error": "We have no test on bands as narrow as its holes', whose masses depend strongly on the functional, and whose real carriers often hop as small polarons."}}, "run_times": {"this_property": ["r²SCAN+rVV10 single point with band energies, 5 runs (12 atoms, 36 k-points): from 7 s (bands at 38 k-points) to 20 s (bands at 320 k-points) on 16 vCPUs (Intel Xeon), summing to 67 s.", "BoltzTraP2, band interpolation and Boltzmann transport (12 atoms, 3 bands, 253 irreducible k-points): 3 s on 4 vCPUs (AMD EPYC).", "Together these used 18 vCPU-minutes."]}}